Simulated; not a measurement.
{"formula": "Lu2Ti4O11", "space_group": "C2/c", "property": "point defect", "of": {"defect": "Nb on Ti's site", "site": ["Ti", "8f", 0.0319, 0.4815, 0.4031]}, "method": {"name": "r²SCAN supercell at one k-point, searched from several starting structures in PBEsol, relaxed in VASP, given its energies by single points in our DFT code, corrected for its size, and set against HSE06's band edges", "program": "VASP 6.6.1 for the supercells' structures, with our DFT code for their energies, our DFT code for the band edges and the permittivity, and pydefect 0.10.1 for the correction", "known_error": "Twenty donors' levels were 0.15 eV from measured ones on average, but the seven deeper than 0.1 eV were 0.4 off and the worst 1.4; formation energies were 0.5 eV off for Schottky and Frenkel pairs, nearly all in halides, and a like calculation of neutral oxygen vacancies was 0.8 eV off. All those tests but the oxygen vacancies' had VASP's energies for the supercells, and not our DFT code's. The cells weren't relaxed again in our DFT code, which would usually change the energies only slightly. A capture's relaxation and emission peak are more sensitive to that."}, "notes": ["Charges from +1 to −1 were calculated, in a supercell of 102 atoms whose images lie 10.0 Å apart. There, at one mean-value k-point, away from Γ, VASP relaxed twelve defect structures with PBEsol, and then, with r²SCAN, the best at each charge that the defect held. A relaxation stops, often at its first step in the second functional, once it is predicted to gain under 4 meV more in the first or 8 meV in the second, and that gain is counted. One that runs out of steps may have up to 50 meV left. The size correction (after Kumagai and Oba) uses a static permittivity of 18 to 47 by axis. Of two sites it is on the one that is lowest at a charge of +1, by 0.18 eV in PBEsol. Its other charges were started only there, and on another site its levels may differ.", "Where Nb has a partly filled d or f shell, its levels are less sure, since r²SCAN misplaces such a shell.", "The remaining notes are on the crystal's structure and ground state.", "In a wide-gap oxide of Ti, V, Nb, Ta, Mo or W, the gap in r²SCAN is typically 0 to 15% below the measured edge of absorption, by our tests."], "caution": "Some of these results are doubtful; see the notes after them.", "structure": {"cell": {"a": 13.235, "b": 4.991, "c": 12.79, "beta": 111.08}, "sites": [["Lu", "8f", 0.1883, -0.0021, 0.1156], ["Ti", "8f", 0.0319, 0.4815, 0.4031], ["Ti", "8f", 0.1118, 0.0161, 0.8236], ["O", "4e", 0, 0.6819, 0.25], ["O", "8f", 0.0427, 0.1607, 0.1681], ["O", "8f", 0.0763, 0.3504, 0.5551], ["O", "8f", 0.1275, 0.2024, 0.9545], ["O", "8f", 0.1641, 0.3103, 0.39], ["O", "8f", 0.2202, 0.1539, 0.7885]], "relaxed_in": "r²SCAN", "starting_structure": "a guess, made by putting other elements into another crystal's structure, and relaxing or resizing it with learned potentials"}, "values": {"host_band_gap_eV": 4.81, "stable_charges": [1, 0, -1], "transition_levels": [{"charges": "+1/0", "above_valence_band_eV": 4.05, "below_conduction_band_eV": 0.76, "kind": "electron localised at the defect"}, {"charges": "0/-1", "above_valence_band_eV": null, "below_conduction_band_eV": null}], "formation_energy_with_fermi_level_at_valence_band_top_eV": {"+1": -3.42, "0": 0.63, "-1": 5.19}, "formation_energy_with_fermi_level_in_mid_gap_eV": -1.02, "growth_for_these_energies": {"favours_the_defect": "most", "chemical_potentials_from_elements_at_0_K_eV": {"Nb": -1.18, "Ti": -2.41}, "in_equilibrium_with": ["solid TiO₂ from the Materials Project", "solid Lu₂Ti₂O₇ (structure by analogy)", "solid LuNbO₄ from the Materials Project", "solid Lu₃Ti₄O₁₂ (structure by analogy)"]}, "unpaired_electrons": {"+1": 0, "0": 1, "-1": 0}, "capture_of_a_carrier": {"charge_before": 0, "captures": "hole", "zero_phonon_line_eV": 4.05, "relaxation_energy_eV": 0.94, "mean_phonon_energy_meV": 69, "huang_rhys_factor": 13.6, "classical_barrier_to_nonradiative_capture_eV": 2.55, "emission_peak_if_radiative_eV": 3.1, "emission_width_at_300_K_eV": 0.65}}, "ground_state": {"method": "r²SCAN", "program": "our DFT code", "energy_above_hull_meV_per_atom": 5, "magnetic_order": "none"}, "notes_on_the_results": {"notes": ["Aligned by the mean electrostatic potential, HSE06's valence-band top lies 0.70 eV below r²SCAN's, and its conduction-band bottom 0.59 eV above r²SCAN's, whose gap is 3.51 eV with the supercell's settings. Unless it is said below, a deep level stays put while those edges move, so its depth changes by that edge's shift.", "The formation energies and levels are from single points in our DFT code with r²SCAN, at the same k-point, on the structures that VASP relaxed: the perfect cell's and the defect's at charges of +1, 0 and −1, and also as the trapped electron distorts it. The elements' energies are our DFT code's too, as the chemical potentials are. The structures, the spins, the orbitals that decide which states count and the relaxation that follows a capture are VASP's. So are r²SCAN's own gap and band edges above, and the energy by which the perfect crystal traps a carrier, which therefore compares only roughly with the energies here.", "At the level (+1/0) the electron is localised on and around one Ti (one with 6 O neighbours). Its energy is taken from the orbital that it fills, in the distorted cell with that orbital empty, since r²SCAN would spread it out, and moves with the conduction-band bottom from r²SCAN to HSE06. The level (0/−1) isn't settled, since if the localised electron comes out too deep, it comes out too near the conduction band. The crossing (+1/−1) doesn't depend on that, and lies 4.30 eV above the valence-band top.", "At a charge of +1, it has 6 O at 1.94 to 2.08 Å, where Ti had 6 O at 1.89 to 2.10 Å. At a charge of −1, it has 6 O at 1.95 to 2.16 Å, where Ti had 6 O at 1.89 to 2.10 Å. At a charge of 0 the defect has the localised electron. 53% of its orbital is on one Ti, with 26% on one Nb nearby. The Ti's 6 bonds to O, of 1.92 to 2.01 Å, change by between −0.03 and +0.16 Å.", "These energies put the crystal 5 meV per atom above its competing phases of other formulas, which is within the functional's error, so it is taken as level with them, which narrows the chemical potentials' range or fixes them.", "At a charge of 0 the defect can capture a hole from the valence-band top, which frees 4.05 eV. The atoms then move, by 2.1 amu^½ Å in mass-weighted distance, and give 0.94 eV to phonons, so the emission peaks at 3.10 eV. Of that relaxation, 0.28 eV is the correction for the cell's size, mostly for the ions' polarisation beyond it. The motion and its forces are only those within the cell. By the forces that set off that motion, the phonons' mean energy is 69 meV, and so the Huang–Rhys factor is 14. That makes the band 0.60 eV wide at half its height in the cold, and 0.65 eV at 300 K. The two states' parabolas cross 2.5 eV up, which is the classical barrier to capture without light. Any error in HSE06's gap passes into these energies. Stiff modes rule the phonons' mean energy, so the Huang–Rhys factor is a lower bound. This isn't the light of a transition within Nb's own d or f shells, which wasn't calculated. The hole is taken from its band's edge, though by this method it first traps itself in this crystal, by 0.67 eV, which would lower the zero-phonon line by as much. In our tests in GaN, this method's emission peaks were 0.15 to 0.9 eV too low.", "By this method an electron also traps itself in the perfect crystal, by 0.57 eV, so no more than the rest of its depth binds it to the defect.", "These numbers aren't settled, and are only for information. Counted from the valence-band top, the runs put the level (0/−1) at 4.56 eV.", "O₂ is taken as no richer than at 1000 K and 1 bar, and all else is at 0 K. With the Fermi level less than 3.42 eV above the valence-band top its energy is below zero, so it would form until it had pushed the Fermi level back.", "The charge 0 is stable by only 0.26 eV, which is within this method's error, so it may not be stable at all. Each charge's spin was chosen at a k-point that splits degenerate levels, and in PBEsol unless another came close there, so a higher one may be the true one. Only the nearest neighbours are listed, so longer bonds may be left out. In such a compound of Ti, HSE06's gap may be too wide as well as too narrow, and the levels' depths err with it. The edges' error also passes into the formation energies of charged states, and of those with a shallow or localised carrier."]}, "run_times": {"this_property": ["Our DFT code, r²SCAN single point (34 atoms, 30 k-points): 36 s on 4 vCPUs (Intel Xeon).", "Our DFT code, HSE06 single point with band energies (34 atoms, 25 k-points, bands at 5 k-points): 3.6 min on 16 vCPUs (AMD EPYC).", "Our DFT code, r²SCAN single point with band energies (34 atoms, 54 k-points, bands at 4 k-points): 7 s on 16 vCPUs (AMD EPYC).", "Our DFT code, r²SCAN DFPT Γ-point phonons, permittivity and Born charges with their ground state (34 atoms, 30 k-points, further k-points of its own for the field's response): 2.1 min on 16 vCPUs (AMD EPYC).", "pydefect, finite-size charge corrections, 20 runs: 2 to 4 s each on 4 vCPUs (AMD EPYC), summing to 53 s.", "Our DFT code, r²SCAN single point, 5 runs (102 atoms, 1 k-point): from 50 s to 3.2 min (spin-polarised) on 4 vCPUs (Intel Xeon), summing to 8.9 min.", "Our DFT code, r²SCAN single point with band energies (34 atoms, 54 k-points, bands at 13 k-points): 84 s on 4 vCPUs (Intel Xeon).", "Its runs, timed or not, include those on the perfect crystal, and any on an element, but not those behind its hull of competing phases."]}}